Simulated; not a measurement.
{"formula": "Ba2PdAu6Si", "space_group": "R-3m", "property": "electric field gradients and quadrupole couplings", "method": {"name": "r²SCAN", "program": "our DFT code", "known_error": "These runs use's own PAW data, which differ from the ground state's."}, "notes": ["The gradients are for atoms at rest. Vzz is the tensor's principal value of largest size. A coupling is the size of eQVzz/h, for the isotope's tabulated quadrupole moment Q (Stone, IAEA, INDC(NDS)-0833, 2021).", "Spin–orbit coupling is left out, which can move the gradients at and beside Au. In our tests it moved some heavy elements' by next to nothing, and Bi's in Bi₂Se₃ by over half."], "caution": "Some of these results are doubtful; see the notes after them.", "values": {"sites": {"Ba": {"Vzz_1e21_V_per_m2": 0.75, "asymmetry": 0.0, "isotope": "137Ba", "quadrupole_coupling_size_MHz": 4.28, "highest_NQR_line_MHz": 2.14}, "Pd": {"Vzz_1e21_V_per_m2": -5.6, "asymmetry": 0.0, "isotope": "105Pd", "quadrupole_coupling_size_MHz": 89.3, "highest_NQR_line_MHz": 26.8}, "Au": {"Vzz_1e21_V_per_m2": -30.1, "asymmetry": 0.06, "Vzz_axis": "towards a neighbouring Si", "isotope": "197Au", "quadrupole_coupling_size_MHz": 398, "highest_NQR_line_MHz": 199}, "Si": {"Vzz_1e21_V_per_m2": 2.14, "asymmetry": 0.0}}}, "structure": {"cell": {"a": 6.667, "c": 18.788}, "sites": [["Ba", "6c", 0, 0, 0.2823], ["Pd", "3a", 0, 0, 0], ["Au", "18h", 0.1444, 0.8556, 0.1102], ["Si", "3b", 0, 0, 0.5]], "relaxed_in": "r²SCAN", "starting_structure": "a calculated one from the Alexandria database"}, "ground_state": {"method": "r²SCAN", "program": "our DFT code", "energy_above_hull_meV_per_atom": 70, "magnetic_order": "none"}, "notes_on_the_results": {"notes": ["Among the atoms of Au, Vzz lies along 3 different directions.", "By Löwdin's projections in our DFT code, Au's d orbitals hold 9.69 electrons, and dxy + dx²−y² − (dxz + dyz)/2 − dz² is +0.11, with z along the axis of Vzz. These counts move charge from anions to cations, so they compare only between sites with like neighbours, and to about 0.03 electron. A positive imbalance makes Vzz more positive, but uneven p orbitals, which aren't counted, often outweigh it.", "The gradient at Pd is what is left of large parts that cancel. In our repeats of gradients over 0.3 × 10²¹ V/m² that passed our other checks, our DFT code's and VASP's sizes differed by over a quarter at 3 of 36 sites of Pd.", "The gradient at Au is less sure than the known error says. Those of linear gold(I) were 11 to 38% too small, and those of square-planar gold(III) up to 1.9 mm/s off, most of all where the measured one is near zero.", "At Ba, Pd and Si, a coarser mesh of k-points may change the gradient by up to a quarter, or by 0.04 × 10²¹ V/m² where it is small."]}, "run_times": {"this_property": ["Our DFT code, r²SCAN single point with electric field gradients (10 atoms, 12×12×12 k-mesh): 3.0 min on 4 vCPUs (Intel Xeon).", "Our DFT code, r²SCAN single point with electric field gradients on a coarser k-mesh as a check (10 atoms, 800 k-points): 3.2 min on 4 vCPUs (Intel Xeon).", "Our DFT code, r²SCAN single point (10 atoms, 432 k-points): 54 s on 4 vCPUs (Intel Xeon).", "Together these used 28 vCPU-minutes."]}}